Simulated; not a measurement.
{"formula": "Li2AgRuF8", "space_group": "Cmmm", "property": "band gap", "method": {"name": "HSE06, without phonons or spin–orbit coupling", "program": "dft", "known_error": "In our one test on a magnet of a 4d or 5d metal HSE06's gap was about 2 eV wider than the measured one, and in 44 magnetic insulators of 3d metals it missed by 0.7 eV on average."}, "notes": ["Whether the gap is direct is judged in the zone of the magnetic cell, which is twice as large as the crystal's primitive cell and folds its bands.", "The remaining notes are on the crystal's structure and ground state.", "r²SCAN can choose the wrong magnetic order, or give one to a crystal that really has none."], "caution": "The crystal's structure or ground state is in some doubt; see the notes after the results.", "values": {"band_gap_eV": 1.35, "gap_type": "direct", "least_direct_gap_eV": 1.35}, "structure": {"cell": {"a": 6.362, "b": 6.638, "c": 6.885}, "sites": [["Li", "4k", 0, 0, 0.2119], ["Ag", "2b", 0.5, 0, 0], ["Ru", "2c", 0.5, 0, 0.5], ["F", "4i", 0, 0.1888, 0], ["F", "4j", 0, 0.2187, 0.5], ["F", "8o", 0.2973, 0, 0.2918]], "relaxed_in": "r²SCAN", "starting_structure": "a calculated one from the Alexandria database"}, "ground_state": {"method": "r²SCAN", "program": "dft", "energy_above_hull_meV_per_atom": 43, "band_gap_eV": 0.3, "magnetic_order": "antiferromagnetic"}, "notes_on_the_results": {"notes": ["The remaining notes are on the crystal's structure and ground state.", "The ground state leaves out spin–orbit coupling, which is strong on Ru, and can change or remove the moments, and with them the order and any gap."]}, "run_times": {"this_property": ["HSE06 single point with band energies (24 atoms, 30 k-points, bands at 12 k-points, spin-polarised): 88 s on 16 vCPUs (Intel Xeon)."]}}